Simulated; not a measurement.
{"formula": "Ba2NdMoO6", "space_group": "P-1", "property": "dielectric response", "method": {"name": "r²SCAN+U (U = 2.7 eV on Mo) finite displacements for the vibrations and the Born charges, by forces and Berry phases, and HSE06 perturbation theory for the electronic permittivity, at 0 K, in its magnetic order", "program": "our DFT code", "known_error": "In our tests of this method on magnetic insulators in which HSE06 gave a value, most of them with a U, the electronic permittivity was typically 5% from the measured one (12 crystals, whose mean errors reached 10%), and the static one typically 7% (15, many measured at room temperature, whose mean errors reached 21%), but no tested crystal had 4f in the core or had a moment on a 4d or 5d metal."}, "notes": ["Perturbation theory here doesn't take r²SCAN with spin, so the electronic permittivity is HSE06's, on the same structure.", "The indices and the reflectance, at normal incidence, hold well below the gap and above the vibrations, and the polarisability is by Clausius and Mossotti's relation. A single permittivity is a mean over directions, and the single index and the reflectance follow from the mean electronic permittivity. The principal indices are listed lowest first, and the birefringence is their spread.", "Tensors have x along a and y in the plane of a and b, and a Born tensor is that of the atom at its site's listed position, with a row for each direction of the field. An element's sites are numbered in the structure's order.", "The listed frequencies are harmonic, at Γ and transverse, with each degenerate set given once. Stability away from Γ wasn't calculated.", "The remaining notes are on the crystal's structure and ground state.", "The crystal's structure is within 0.1 Å of space group C2/m.", "Nd is calculated as trivalent, with its 4f electrons held in the core, so their moment and levels are left out. Its PAW file is pslibrary's, regenerated with an added f projector that was set by agreement with VASP.", "The gap in r²SCAN+U may be too narrow, but a U on Mo or W can also open a gap in a crystal that is really a metal.", "r²SCAN+U can choose the wrong magnetic order, or give one to a crystal that really has none.", "A U can give moments to a compound with one d electron that really has none, as it does the metal SrVO₃, and VO₂, whose ions really pair."], "caution": "Some of these results are doubtful; see the notes after them.", "structure": {"cell": {"a": 6.042, "b": 6.007, "c": 6.081, "alpha": 59.7, "beta": 59.82, "gamma": 88.65}, "sites": [["Ba", "2i", 0.2591, 0.7552, 0.4929], ["Nd", "1a", 0, 0, 0], ["Mo", "1e", 0.5, 0.5, 0], ["O", "2i", 0.2177, 0.6636, 0.055], ["O", "2i", 0.3013, 0.2394, 0.4643], ["O", "2i", 0.3039, 0.2341, -0.0021]], "relaxed_in": "r²SCAN+U (U = 2.7 eV on Mo)", "starting_structure": "a measured one from the Crystallography Open Database"}, "values": {"static_permittivity": 39.5, "electronic_permittivity": 4.58, "ionic_permittivity": 34.9, "refractive_index": 2.14, "principal_refractive_indices": [2.123, 2.145, 2.154], "birefringence": 0.032, "reflectance_below_the_gap": 0.132, "electronic_polarisability_Å3_per_formula_unit": 20.4, "static_permittivity_tensor": [[41.3, -4.0, 6.2], [-4.0, 40.7, 8.0], [6.2, 8.0, 36.4]], "electronic_permittivity_tensor": [[4.58, 0.05, -0.02], [0.05, 4.53, 0], [-0.02, 0, 4.63]], "born_charges_e": [{"site": "Ba", "mean": 2.71, "tensor": [[2.71, 0, -0.05], [-0.06, 2.7, 0], [-0.01, -0.04, 2.71]]}, {"site": "Nd", "mean": 5.06, "tensor": [[5.16, -0.24, 0.02], [0.32, 4.93, -0.15], [-0.32, 0.18, 5.1]]}, {"site": "Mo", "mean": 6.69, "tensor": [[7.02, -0.55, -0.12], [-0.66, 6.78, 0.08], [-0.06, 0.03, 6.26]]}, {"site": "O1", "mean": -2.94, "tensor": [[-3.7, 1.62, 0.23], [1.59, -3.24, -0.08], [0.25, -0.1, -1.87]]}, {"site": "O2", "mean": -2.82, "tensor": [[-1.92, 0.08, -0.14], [0.06, -1.84, 0.14], [-0.07, 0.07, -4.7]]}, {"site": "O3", "mean": -2.82, "tensor": [[-3.18, -1.31, 0], [-1.42, -3.48, -0.02], [0.02, -0.04, -1.81]]}], "infrared_active_frequencies_cm-1": [93, 101, 124, 144, 150, 181, 194, 213, 244, 309, 319, 325, 469, 479, 516], "permittivity_that_each_adds": [9.4, 5.59, 1.24, 2.47, 5.74, 4.21, 0.04, 0.35, 0.49, 0.76, 0.92, 1.08, 0.92, 0.74, 0.97], "other_optical_frequencies_cm-1": [57, 82, 98, 98, 106, 175, 311, 322, 351, 538, 557, 779], "highest_polar_longitudinal_frequency_cm-1": 733}, "ground_state": {"method": "r²SCAN+U", "program": "our DFT code", "energy_above_hull_meV_per_atom": 4, "magnetic_order_without_4f_moments": "antiferromagnetic"}, "notes_on_the_results": {"notes": ["Of the 34.9 that the ions add to the mean permittivity, 9.40 comes from the vibration at 93 cm⁻¹ (kinetic energy 48% O and 42% Ba), 5.74 from that at 150 cm⁻¹ (56% Nd and 38% O) and 5.59 from that at 101 cm⁻¹ (52% Ba, 27% O and 12% Mo). The polar vibrations' mean frequency, weighted by what each adds and taken over inverse squares, is 124 cm⁻¹.", "The lowest optical vibration's kinetic energy is 96% O, and the highest one's 100% O.", "Where the gap without exact exchange is narrow or closed, as it is here, HSE06's electronic permittivity can be far off.", "The structure's symmetry forbids piezoelectricity.", "For comparison, the crystal was relaxed again and calculated wholly in PBEsol, with a U of 4.38 eV on Mo. Its volume there is 2.1% smaller. Its gap on the k-mesh is then 0.91 eV. That gives a mean electronic permittivity of 5.32 and a static one of 41.2, with the lowest vibration at 63 cm⁻¹. That relaxation, and any run in PBEsol with phonons or Berry phases, count in this record's times, but not in its values."]}, "run_times": {"this_property": ["Our DFT code, r²SCAN+U finite-difference Γ-point phonons with their ground state (20 atoms, 75 k-points, spin-polarised): 91 min on 16 vCPUs (Intel Xeon).", "Our DFT code, r²SCAN+U single point with Berry-phase polarisation, 31 runs (20 atoms, 180 k-points, spin-polarised): 37 s to 2.9 min each on 16 vCPUs, summing to 45 min.", "Our DFT code, HSE06 single point (20 atoms, 24 k-points, spin-polarised): 7.2 min on 16 vCPUs (Intel Xeon).", "Our DFT code, HSE06 DFPT permittivity and Born charges with their ground state (20 atoms, 24 k-points, spin-polarised): 22 min on 32 vCPUs (Intel Xeon).", "Our DFT code, PBEsol+U single point, 4 runs (20 atoms, spin-polarised): from 20 s (18 k-points, light settings) to 34 s (36 k-points) on 4 vCPUs (AMD EPYC), summing to 1.7 min.", "Our DFT code, PBEsol+U single point, 2 runs (20 atoms, spin-polarised): 28 s (120 k-points) and 30 s (144 k-points) on 16 vCPUs (AMD EPYC).", "Our DFT code, PBEsol+U search for the lowest filling of the orbitals, 2 runs (20 atoms, 8 k-points, spin-polarised, light settings): 16 to 70 s each on 4 vCPUs (AMD EPYC).", "Our DFT code, PBEsol+U relaxation (20 atoms, 64 k-points, spin-polarised, 9 steps): 2.5 min on 16 vCPUs (AMD EPYC).", "Our DFT code, PBEsol+U single point with band energies, 3 runs (20 atoms, 120 k-points, spin-polarised): from 18 s (bands at 15 k-points) to 54 s (bands at 238 k-points) on 16 vCPUs (AMD EPYC), summing to 97 s.", "Our DFT code, PBEsol+U DFPT Γ-point phonons, permittivity and Born charges with their ground state (20 atoms, 72 k-points, 144-point k-mesh for the field's response in a reduced basis, spin-polarised): 38 min on 16 vCPUs (AMD EPYC).", "Together these used 61 vCPU-hours."]}}